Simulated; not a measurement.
{"series": "A free film of polar orthorhombic (Pca2₁) HfO2 with (010) faces, 6 layers of cations thick, bare", "what_changes": "the strain", "about": "These values are gathered from the members' own records, and the series may have further members that aren't given here. A pair of members is compared in the methods that have both. The methods disagree on it if two put it in opposite orders, each by more than any stated margin, and it's otherwise too close to tell if one is within that margin. Signs are counted likewise. A percentage is null where the mean size is within the margin. Agreement between methods doesn't show that they're right.", "quantities": [{"quantity": "the mean surface energy of its two faces, in J/m²", "methods_and_checks": ["Single points, in VASP unless another code is named, on r²SCAN+rVV10 structures that the learned potential PET-MAD searched, at 0 K with static nuclei. One-shot HSE06 is HSE06's energy and levels on r²SCAN+rVV10's orbitals, without self-consistency. r²SCAN+rVV10's bare surface energies, as means over Wulff shapes, against 17 measured on oxides, nearly all by calorimetry on powders: 28% off on average (our mark is 25%), and 7 are too large in size; the changes between them are 79% off (mark 50%), and 37 of 49 go the right way. This missed our marks. The measurements disagree too: monoclinic ZrO2 has 3.45 J/m² by its heat of solution (Radha et al., 2009), and 1.93 by that of adsorbing water (Drazin and Castro, 2015). r²SCAN+rVV10's shifts of the outer atoms, against 18 from diffraction on TiO2, Al2O3, MgO and ZnO: 64% off on average (our mark is 40%), and 12 are too large in size; 16 of 18 have the right sign. This missed our marks. A search with twice the effort, from another seed, found a lower form, by over 0.02 J/m², in 0 of 40 bare films that keep their phase. The largest gain was 0.00 J/m², or 0% of their mean surface energy. The records give the forms so found, but a film with no such start may have missed as much."], "members": [{"member": "at -3% biaxial strain", "note": "A film that we count as having left this phase is 0.48 J/m² lower in r²SCAN+rVV10. Any faces with which it leaves its phase are passed over, so its faces needn't be those that it has at other thicknesses. It lies on another cut of the crystal than the one that breaks the fewest bonds, on which it ended higher or left its phase. Like films may lie on either cut, and a difference between them can be mainly due to that. Though it passes our marks, it may lie between the polar and antipolar phases, so its energy and stress aren't counted as its faces' own."}, {"member": "at -1.5% biaxial strain", "note": "A film that we count as having left this phase is 0.48 J/m² lower in r²SCAN+rVV10. Any faces with which it leaves its phase are passed over, so its faces needn't be those that it has at other thicknesses. It lies on another cut of the crystal than the one that breaks the fewest bonds, on which it ended higher or left its phase. Like films may lie on either cut, and a difference between them can be mainly due to that. Though it passes our marks, it may lie between the polar and antipolar phases, so its energy and stress aren't counted as its faces' own."}, {"member": "at its crystal's own lattice", "note": "A film that we count as having left this phase is 0.44 J/m² lower in r²SCAN+rVV10. Any faces with which it leaves its phase are passed over, so its faces needn't be those that it has at other thicknesses.", "r²SCAN+rVV10": 2.33, "r²SCAN": 2.08, "PBEsol": 1.915, "LDA": 2.131, "one-shot HSE06": 1.934, "HSE06": 1.928}, {"member": "at +1.5% biaxial strain", "note": "A film that we count as having left this phase is 0.31 J/m² lower in r²SCAN+rVV10. Any faces with which it leaves its phase are passed over, so its faces needn't be those that it has at other thicknesses.", "r²SCAN+rVV10": 2.24, "r²SCAN": 1.998, "PBEsol": 1.83, "LDA": 2.034, "one-shot HSE06": 1.855, "HSE06": 1.85}, {"member": "at +3% biaxial strain", "note": "A film that we count as having left this phase is 0.26 J/m² lower in r²SCAN+rVV10. Any faces with which it leaves its phase are passed over, so its faces needn't be those that it has at other thicknesses.", "r²SCAN+rVV10": 2.155, "r²SCAN": 1.922, "PBEsol": 1.75, "LDA": 1.948, "one-shot HSE06": 1.789, "HSE06": 1.784}, {"member": "with its lattice free", "note": "It isn't the lowest form, as even at the crystal's own lattice a film that we count as having left this phase lies 0.42 J/m² lower in r²SCAN+rVV10.", "r²SCAN+rVV10": 2.314, "r²SCAN": 2.059, "PBEsol": 1.9, "LDA": 2.127, "one-shot HSE06": 1.913, "HSE06": 1.907}], "agreement": {"margin": 0.02, "all methods": {"on_each_member's_sign": {"agree": 4, "disagree": 0}, "on_each_pair's_order": {"agree": 5, "disagree": 0, "too_close_to_tell": 1}}, "r²SCAN against r²SCAN+rVV10": {"on_each_member's_sign": {"agree": 4, "disagree": 0}, "on_each_pair's_order": {"agree": 5, "disagree": 0, "too_close_to_tell": 1}, "mean_difference": -0.245, "mean_absolute_difference_as_percent_of_the_mean_size": 10.8, "mean_absolute_difference_in_changes_between_members_as_percent_of_their_mean_size": 12.4}, "PBEsol against r²SCAN+rVV10": {"on_each_member's_sign": {"agree": 4, "disagree": 0}, "on_each_pair's_order": {"agree": 5, "disagree": 0, "too_close_to_tell": 1}, "mean_difference": -0.411, "mean_absolute_difference_as_percent_of_the_mean_size": 18.2, "mean_absolute_difference_in_changes_between_members_as_percent_of_their_mean_size": 5.7}, "LDA against r²SCAN+rVV10": {"on_each_member's_sign": {"agree": 4, "disagree": 0}, "on_each_pair's_order": {"agree": 5, "disagree": 0, "too_close_to_tell": 1}, "mean_difference": -0.2, "mean_absolute_difference_as_percent_of_the_mean_size": 8.8, "mean_absolute_difference_in_changes_between_members_as_percent_of_their_mean_size": 11.2}, "one-shot HSE06 against r²SCAN+rVV10": {"on_each_member's_sign": {"agree": 4, "disagree": 0}, "on_each_pair's_order": {"agree": 5, "disagree": 0, "too_close_to_tell": 1}, "mean_difference": -0.387, "mean_absolute_difference_as_percent_of_the_mean_size": 17.1, "mean_absolute_difference_in_changes_between_members_as_percent_of_their_mean_size": 19.4}, "HSE06 against r²SCAN+rVV10": {"on_each_member's_sign": {"agree": 4, "disagree": 0}, "on_each_pair's_order": {"agree": 5, "disagree": 0, "too_close_to_tell": 1}, "mean_difference": -0.393, "mean_absolute_difference_as_percent_of_the_mean_size": 17.4, "mean_absolute_difference_in_changes_between_members_as_percent_of_their_mean_size": 20.0}}}, {"quantity": "the film's energy over the compound's usual crystal, in meV per cation", "methods_and_checks": ["Single points, in VASP unless another code is named, on r²SCAN+rVV10 structures that the learned potential PET-MAD searched, at 0 K with static nuclei. One-shot HSE06 is HSE06's energy and levels on r²SCAN+rVV10's orbitals, without self-consistency. r²SCAN+rVV10's bare surface energies, as means over Wulff shapes, against 17 measured on oxides, nearly all by calorimetry on powders: 28% off on average (our mark is 25%), and 7 are too large in size; the changes between them are 79% off (mark 50%), and 37 of 49 go the right way. This missed our marks. The measurements disagree too: monoclinic ZrO2 has 3.45 J/m² by its heat of solution (Radha et al., 2009), and 1.93 by that of adsorbing water (Drazin and Castro, 2015). r²SCAN+rVV10's shifts of the outer atoms, against 18 from diffraction on TiO2, Al2O3, MgO and ZnO: 64% off on average (our mark is 40%), and 12 are too large in size; 16 of 18 have the right sign. This missed our marks. A search with twice the effort, from another seed, found a lower form, by over 0.02 J/m², in 0 of 40 bare films that keep their phase. The largest gain was 0.00 J/m², or 0% of their mean surface energy. The records give the forms so found, but a film with no such start may have missed as much."], "members": [{"member": "at -3% biaxial strain", "note": "A film that we count as having left this phase is 0.48 J/m² lower in r²SCAN+rVV10. Any faces with which it leaves its phase are passed over, so its faces needn't be those that it has at other thicknesses. It lies on another cut of the crystal than the one that breaks the fewest bonds, on which it ended higher or left its phase. Like films may lie on either cut, and a difference between them can be mainly due to that. Though it passes our marks, it may lie between the polar and antipolar phases, so its energy and stress aren't counted as its faces' own.", "r²SCAN+rVV10": 702.4, "r²SCAN": 651.8, "PBEsol": 615.6, "LDA": 655.2, "one-shot HSE06": 612.2, "HSE06": 610.6}, {"member": "at -1.5% biaxial strain", "note": "A film that we count as having left this phase is 0.48 J/m² lower in r²SCAN+rVV10. Any faces with which it leaves its phase are passed over, so its faces needn't be those that it has at other thicknesses. It lies on another cut of the crystal than the one that breaks the fewest bonds, on which it ended higher or left its phase. Like films may lie on either cut, and a difference between them can be mainly due to that. Though it passes our marks, it may lie between the polar and antipolar phases, so its energy and stress aren't counted as its faces' own.", "r²SCAN+rVV10": 687.5, "r²SCAN": 628.4, "PBEsol": 599.2, "LDA": 660.0, "one-shot HSE06": 589.9, "HSE06": 588.5}, {"member": "at its crystal's own lattice", "note": "A film that we count as having left this phase is 0.44 J/m² lower in r²SCAN+rVV10. Any faces with which it leaves its phase are passed over, so its faces needn't be those that it has at other thicknesses.", "r²SCAN+rVV10": 682.7, "r²SCAN": 631.3, "PBEsol": 584.5, "LDA": 632.1, "one-shot HSE06": 601.4, "HSE06": 600.4}, {"member": "at +1.5% biaxial strain", "note": "A film that we count as having left this phase is 0.31 J/m² lower in r²SCAN+rVV10. Any faces with which it leaves its phase are passed over, so its faces needn't be those that it has at other thicknesses.", "r²SCAN+rVV10": 696.0, "r²SCAN": 637.9, "PBEsol": 594.7, "LDA": 661.7, "one-shot HSE06": 611.6, "HSE06": 610.8}, {"member": "at +3% biaxial strain", "note": "A film that we count as having left this phase is 0.26 J/m² lower in r²SCAN+rVV10. Any faces with which it leaves its phase are passed over, so its faces needn't be those that it has at other thicknesses.", "r²SCAN+rVV10": 743.6, "r²SCAN": 678.7, "PBEsol": 637.8, "LDA": 724.9, "one-shot HSE06": 655.7, "HSE06": 654.9}, {"member": "with its lattice free", "note": "It isn't the lowest form, as even at the crystal's own lattice a film that we count as having left this phase lies 0.42 J/m² lower in r²SCAN+rVV10.", "r²SCAN+rVV10": 678.4, "r²SCAN": 625.5, "PBEsol": 580.2, "LDA": 631.0, "one-shot HSE06": 595.7, "HSE06": 594.7}], "agreement": {"margin": 3.0, "all methods": {"on_each_member's_sign": {"agree": 6, "disagree": 0}, "on_each_pair's_order": {"agree": 9, "disagree": 5, "too_close_to_tell": 1}}, "r²SCAN against r²SCAN+rVV10": {"on_each_member's_sign": {"agree": 6, "disagree": 0}, "on_each_pair's_order": {"agree": 13, "disagree": 0, "too_close_to_tell": 2}, "mean_difference": -56.2, "mean_absolute_difference_as_percent_of_the_mean_size": 8.0, "mean_absolute_difference_in_changes_between_members_as_percent_of_their_mean_size": 25.4}, "PBEsol against r²SCAN+rVV10": {"on_each_member's_sign": {"agree": 6, "disagree": 0}, "on_each_pair's_order": {"agree": 14, "disagree": 1}, "mean_difference": -96.4, "mean_absolute_difference_as_percent_of_the_mean_size": 13.8, "mean_absolute_difference_in_changes_between_members_as_percent_of_their_mean_size": 34.0}, "LDA against r²SCAN+rVV10": {"on_each_member's_sign": {"agree": 6, "disagree": 0}, "on_each_pair's_order": {"agree": 11, "disagree": 2, "too_close_to_tell": 2}, "mean_difference": -37.6, "mean_absolute_difference_as_percent_of_the_mean_size": 5.4, "mean_absolute_difference_in_changes_between_members_as_percent_of_their_mean_size": 59.0}, "one-shot HSE06 against r²SCAN+rVV10": {"on_each_member's_sign": {"agree": 6, "disagree": 0}, "on_each_pair's_order": {"agree": 12, "disagree": 2, "too_close_to_tell": 1}, "mean_difference": -87.3, "mean_absolute_difference_as_percent_of_the_mean_size": 12.5, "mean_absolute_difference_in_changes_between_members_as_percent_of_their_mean_size": 27.3}, "HSE06 against r²SCAN+rVV10": {"on_each_member's_sign": {"agree": 6, "disagree": 0}, "on_each_pair's_order": {"agree": 12, "disagree": 2, "too_close_to_tell": 1}, "mean_difference": -88.5, "mean_absolute_difference_as_percent_of_the_mean_size": 12.7, "mean_absolute_difference_in_changes_between_members_as_percent_of_their_mean_size": 28.3}}}, {"quantity": "the film's gap, in eV", "methods_and_checks": ["Single points, in VASP unless another code is named, on r²SCAN+rVV10 structures that the learned potential PET-MAD searched, at 0 K with static nuclei. One-shot HSE06 is HSE06's energy and levels on r²SCAN+rVV10's orbitals, without self-consistency. The crystals' ionisation energies in HSE06, one-shot or self-consistent, against 9 from photoemission on oxides and GaN: 7% off on average (our mark is 10%), and 3 are too large in size; the changes between them are 71% off (mark 50%), and 24 of 27 go the right way. This missed our marks. A search with twice the effort, from another seed, found a lower form, by over 0.02 J/m², in 0 of 40 bare films that keep their phase. The largest gain was 0.00 J/m², or 0% of their mean surface energy. The records give the forms so found, but a film with no such start may have missed as much. One-shot gaps are wider than self-consistent ones by 10% in TiO2, 32% in CeO2, and within 5% of them in our other compounds that had both."], "members": [{"member": "at -3% biaxial strain", "note": "A film that we count as having left this phase is 0.48 J/m² lower in r²SCAN+rVV10. Any faces with which it leaves its phase are passed over, so its faces needn't be those that it has at other thicknesses. It lies on another cut of the crystal than the one that breaks the fewest bonds, on which it ended higher or left its phase. Like films may lie on either cut, and a difference between them can be mainly due to that. Though it passes our marks, it may lie between the polar and antipolar phases, so its energy and stress aren't counted as its faces' own.", "r²SCAN+rVV10": 4.31, "one-shot HSE06": 5.56, "HSE06": 5.45}, {"member": "at -1.5% biaxial strain", "note": "A film that we count as having left this phase is 0.48 J/m² lower in r²SCAN+rVV10. Any faces with which it leaves its phase are passed over, so its faces needn't be those that it has at other thicknesses. It lies on another cut of the crystal than the one that breaks the fewest bonds, on which it ended higher or left its phase. Like films may lie on either cut, and a difference between them can be mainly due to that. Though it passes our marks, it may lie between the polar and antipolar phases, so its energy and stress aren't counted as its faces' own.", "r²SCAN+rVV10": 4.15, "one-shot HSE06": 5.4, "HSE06": 5.27}, {"member": "at its crystal's own lattice", "note": "A film that we count as having left this phase is 0.44 J/m² lower in r²SCAN+rVV10. Any faces with which it leaves its phase are passed over, so its faces needn't be those that it has at other thicknesses.", "r²SCAN+rVV10": 4.32, "one-shot HSE06": 5.51, "HSE06": 5.4}, {"member": "at +1.5% biaxial strain", "note": "A film that we count as having left this phase is 0.31 J/m² lower in r²SCAN+rVV10. Any faces with which it leaves its phase are passed over, so its faces needn't be those that it has at other thicknesses.", "r²SCAN+rVV10": 4.22, "one-shot HSE06": 5.4, "HSE06": 5.29}, {"member": "at +3% biaxial strain", "note": "A film that we count as having left this phase is 0.26 J/m² lower in r²SCAN+rVV10. Any faces with which it leaves its phase are passed over, so its faces needn't be those that it has at other thicknesses.", "r²SCAN+rVV10": 4.16, "one-shot HSE06": 5.34, "HSE06": 5.22}, {"member": "with its lattice free", "note": "It isn't the lowest form, as even at the crystal's own lattice a film that we count as having left this phase lies 0.42 J/m² lower in r²SCAN+rVV10.", "r²SCAN+rVV10": 4.3, "one-shot HSE06": 5.48, "HSE06": 5.37}], "agreement": {"margin": 0.05, "all methods": {"on_each_member's_sign": {"agree": 6, "disagree": 0}, "on_each_pair's_order": {"agree": 10, "disagree": 0, "too_close_to_tell": 5}}, "one-shot HSE06 against r²SCAN+rVV10": {"on_each_member's_sign": {"agree": 6, "disagree": 0}, "on_each_pair's_order": {"agree": 10, "disagree": 0, "too_close_to_tell": 5}, "mean_difference": 1.21, "mean_absolute_difference_as_percent_of_the_mean_size": 28.4, "mean_absolute_difference_in_changes_between_members_as_percent_of_their_mean_size": 41.3}, "HSE06 against r²SCAN+rVV10": {"on_each_member's_sign": {"agree": 6, "disagree": 0}, "on_each_pair's_order": {"agree": 10, "disagree": 0, "too_close_to_tell": 5}, "mean_difference": 1.09, "mean_absolute_difference_as_percent_of_the_mean_size": 25.7, "mean_absolute_difference_in_changes_between_members_as_percent_of_their_mean_size": 40.6}}}, {"quantity": "the crystal's ionisation energy through the film's faces, as their mean, in eV", "methods_and_checks": ["Single points, in VASP unless another code is named, on r²SCAN+rVV10 structures that the learned potential PET-MAD searched, at 0 K with static nuclei. One-shot HSE06 is HSE06's energy and levels on r²SCAN+rVV10's orbitals, without self-consistency. The crystals' ionisation energies in HSE06, one-shot or self-consistent, against 9 from photoemission on oxides and GaN: 7% off on average (our mark is 10%), and 3 are too large in size; the changes between them are 71% off (mark 50%), and 24 of 27 go the right way. This missed our marks. A search with twice the effort, from another seed, found a lower form, by over 0.02 J/m², in 0 of 40 bare films that keep their phase. The largest gain was 0.00 J/m², or 0% of their mean surface energy. The records give the forms so found, but a film with no such start may have missed as much. One-shot gaps are wider than self-consistent ones by 10% in TiO2, 32% in CeO2, and within 5% of them in our other compounds that had both."], "members": [{"member": "at -3% biaxial strain", "note": "A film that we count as having left this phase is 0.48 J/m² lower in r²SCAN+rVV10. Any faces with which it leaves its phase are passed over, so its faces needn't be those that it has at other thicknesses. It lies on another cut of the crystal than the one that breaks the fewest bonds, on which it ended higher or left its phase. Like films may lie on either cut, and a difference between them can be mainly due to that. Though it passes our marks, it may lie between the polar and antipolar phases, so its energy and stress aren't counted as its faces' own."}, {"member": "at -1.5% biaxial strain", "note": "A film that we count as having left this phase is 0.48 J/m² lower in r²SCAN+rVV10. Any faces with which it leaves its phase are passed over, so its faces needn't be those that it has at other thicknesses. It lies on another cut of the crystal than the one that breaks the fewest bonds, on which it ended higher or left its phase. Like films may lie on either cut, and a difference between them can be mainly due to that. Though it passes our marks, it may lie between the polar and antipolar phases, so its energy and stress aren't counted as its faces' own."}, {"member": "at its crystal's own lattice", "note": "A film that we count as having left this phase is 0.44 J/m² lower in r²SCAN+rVV10. Any faces with which it leaves its phase are passed over, so its faces needn't be those that it has at other thicknesses.", "r²SCAN+rVV10": 7.85, "one-shot HSE06": 8.61, "HSE06": 8.6}, {"member": "at +1.5% biaxial strain", "note": "A film that we count as having left this phase is 0.31 J/m² lower in r²SCAN+rVV10. Any faces with which it leaves its phase are passed over, so its faces needn't be those that it has at other thicknesses.", "r²SCAN+rVV10": 7.95, "one-shot HSE06": 8.71, "HSE06": 8.71}, {"member": "at +3% biaxial strain", "note": "A film that we count as having left this phase is 0.26 J/m² lower in r²SCAN+rVV10. Any faces with which it leaves its phase are passed over, so its faces needn't be those that it has at other thicknesses.", "r²SCAN+rVV10": 8.04, "one-shot HSE06": 8.76, "HSE06": 8.78}, {"member": "with its lattice free", "note": "It isn't the lowest form, as even at the crystal's own lattice a film that we count as having left this phase lies 0.42 J/m² lower in r²SCAN+rVV10.", "r²SCAN+rVV10": 7.94, "one-shot HSE06": 8.7, "HSE06": 8.7}], "agreement": {"margin": 0.05, "all methods": {"on_each_member's_sign": {"agree": 4, "disagree": 0}, "on_each_pair's_order": {"agree": 4, "disagree": 0, "too_close_to_tell": 2}}, "one-shot HSE06 against r²SCAN+rVV10": {"on_each_member's_sign": {"agree": 4, "disagree": 0}, "on_each_pair's_order": {"agree": 4, "disagree": 0, "too_close_to_tell": 2}, "mean_difference": 0.75, "mean_absolute_difference_as_percent_of_the_mean_size": 9.4, "mean_absolute_difference_in_changes_between_members_as_percent_of_their_mean_size": 20.7}, "HSE06 against r²SCAN+rVV10": {"on_each_member's_sign": {"agree": 4, "disagree": 0}, "on_each_pair's_order": {"agree": 5, "disagree": 0, "too_close_to_tell": 1}, "mean_difference": 0.752, "mean_absolute_difference_as_percent_of_the_mean_size": 9.5, "mean_absolute_difference_in_changes_between_members_as_percent_of_their_mean_size": 12.1}}}, {"quantity": "the mean surface stress, in N/m", "methods_and_checks": ["Single points, in VASP unless another code is named, on r²SCAN+rVV10 structures that the learned potential PET-MAD searched, at 0 K with static nuclei. One-shot HSE06 is HSE06's energy and levels on r²SCAN+rVV10's orbitals, without self-consistency. It hasn't been checked against measurements. A search with twice the effort, from another seed, found a lower form, by over 0.02 J/m², in 0 of 40 bare films that keep their phase. The largest gain was 0.00 J/m², or 0% of their mean surface energy. The records give the forms so found, but a film with no such start may have missed as much."], "members": [{"member": "at -3% biaxial strain", "note": "A film that we count as having left this phase is 0.48 J/m² lower in r²SCAN+rVV10. Any faces with which it leaves its phase are passed over, so its faces needn't be those that it has at other thicknesses. It lies on another cut of the crystal than the one that breaks the fewest bonds, on which it ended higher or left its phase. Like films may lie on either cut, and a difference between them can be mainly due to that. Though it passes our marks, it may lie between the polar and antipolar phases, so its energy and stress aren't counted as its faces' own."}, {"member": "at -1.5% biaxial strain", "note": "A film that we count as having left this phase is 0.48 J/m² lower in r²SCAN+rVV10. Any faces with which it leaves its phase are passed over, so its faces needn't be those that it has at other thicknesses. It lies on another cut of the crystal than the one that breaks the fewest bonds, on which it ended higher or left its phase. Like films may lie on either cut, and a difference between them can be mainly due to that. Though it passes our marks, it may lie between the polar and antipolar phases, so its energy and stress aren't counted as its faces' own."}, {"member": "at its crystal's own lattice", "note": "A film that we count as having left this phase is 0.44 J/m² lower in r²SCAN+rVV10. Any faces with which it leaves its phase are passed over, so its faces needn't be those that it has at other thicknesses.", "r²SCAN+rVV10": -0.54}, {"member": "at +1.5% biaxial strain", "note": "A film that we count as having left this phase is 0.31 J/m² lower in r²SCAN+rVV10. Any faces with which it leaves its phase are passed over, so its faces needn't be those that it has at other thicknesses.", "r²SCAN+rVV10": -0.85}, {"member": "at +3% biaxial strain", "note": "A film that we count as having left this phase is 0.26 J/m² lower in r²SCAN+rVV10. Any faces with which it leaves its phase are passed over, so its faces needn't be those that it has at other thicknesses.", "r²SCAN+rVV10": -0.37}]}, {"quantity": "the polar shift in the film's middle, as a percentage of the crystal's", "methods_and_checks": ["Single points, in VASP unless another code is named, on r²SCAN+rVV10 structures that the learned potential PET-MAD searched, at 0 K with static nuclei. One-shot HSE06 is HSE06's energy and levels on r²SCAN+rVV10's orbitals, without self-consistency. It hasn't been checked against measurements. A search with twice the effort, from another seed, found a lower form, by over 0.02 J/m², in 0 of 40 bare films that keep their phase. The largest gain was 0.00 J/m², or 0% of their mean surface energy. The records give the forms so found, but a film with no such start may have missed as much."], "members": [{"member": "at its crystal's own lattice", "note": "A film that we count as having left this phase is 0.44 J/m² lower in r²SCAN+rVV10. Any faces with which it leaves its phase are passed over, so its faces needn't be those that it has at other thicknesses.", "r²SCAN+rVV10": 103.0}, {"member": "at +1.5% biaxial strain", "note": "A film that we count as having left this phase is 0.31 J/m² lower in r²SCAN+rVV10. Any faces with which it leaves its phase are passed over, so its faces needn't be those that it has at other thicknesses.", "r²SCAN+rVV10": 106.0}, {"member": "at +3% biaxial strain", "note": "A film that we count as having left this phase is 0.26 J/m² lower in r²SCAN+rVV10. Any faces with which it leaves its phase are passed over, so its faces needn't be those that it has at other thicknesses.", "r²SCAN+rVV10": 112.0}, {"member": "with its lattice free", "note": "It isn't the lowest form, as even at the crystal's own lattice a film that we count as having left this phase lies 0.42 J/m² lower in r²SCAN+rVV10.", "r²SCAN+rVV10": 101.0}]}]}